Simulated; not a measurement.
{"formula": "LuNi2O4", "space_group": "Fd-3m", "property": "surface energy and work function", "of": {"face": "(3 1 1)", "terminations": ["3 O, with O at 0.29 Å beneath it as cut", "Ni, with 3 O at 0.55 Å beneath it as cut"]}, "method": {"name": "r²SCAN on a slab", "program": "dft", "known_error": "In our r²SCAN tests on four faces of Fe and Ni, work functions were 0.25 to 1.0 eV too low, and Fe's mean surface energy matched measurement; other magnets' are untested."}, "notes": ["The slab was started in the crystal's magnetic order, and no other was tried at the face.", "The surface stress is rough: in our test on one face of a metal, it went from 0.8 to 1.9 N/m with the mesh and the thickness.", "The moments are sizes, for each element's outermost atoms, however deep those lie. Each is within a sphere whose radius is about 0.4 of its atom's shortest bond, so a change in that bond at the face changes the value by that alone.", "The cut breaks 14.8 Ni–O (2.02 Å) and 3.3 Lu–O (2.08 Å) bonds per nm², for the two new faces together.", "The slab's two sides differ, so its energy and stress are their means, and any pair of numbers is in the order of the terminations.", "The slab's atoms weren't shaken in DFT, so any distortion that orders the orbitals at the face may have been missed. In our tests with a U on six faces whose ions have a choice of orbitals, shaking lowered two surface energies, by 12 and 23%.", "The slab is bare and stoichiometric. A learned potential (PET-OMat) chose its cut and starting positions, from which r²SCAN relaxed it, with its middle held. A reconstruction may have been missed, and no other thickness was tried.", "The remaining notes are on the crystal's structure and ground state.", "Without a U, r²SCAN can turn an insulating oxide or halide with moments into a metal.", "r²SCAN can give a metal moments that are too large, or that the real one lacks, and can choose the wrong order."], "caution": "Some of these results are doubtful; see the notes after them.", "values": {"mean_surface_energy_J_per_m2": 1.17, "work_function_eV": [4.72, 4.23], "mean_tensile_surface_stress_averaged_over_directions_N_per_m": 2.5, "outer_atoms_move_out_from_slab_middle_A": [{"O": {"least": -0.29, "greatest": -0.1}}, {"Ni": -0.41}], "moment_within_spheres_of_topmost_atoms_μB": [{"Ni": {"least": 0.86, "greatest": 1.19}}, {"Ni": 1.47}], "their_moment_within_spheres_in_the_crystal_μB": [{"Ni": 1.33}, {"Ni": 1.33}]}, "structure": {"origin_choice": 2, "cell": {"a": 8.557}, "sites": [["Lu", "8a", 0.125, 0.125, 0.125], ["Ni", "16d", 0.5, 0.5, 0.5], ["O", "32e", 0.2652, 0.2652, 0.2652]], "relaxed_in": "r²SCAN", "starting_structure": "a calculated one from the Open Quantum Materials Database", "slab": {"atoms": 56, "thickness_A": 10.3, "surface_cell": {"a": 6.05, "b": 10.48, "gamma": 106.8}}}, "ground_state": {"method": "r²SCAN", "program": "dft", "energy_above_hull_meV_per_atom": 160, "magnetic_order": "ferromagnetic"}, "notes_on_the_results": {"notes": ["In r²SCAN+U (U = 2.4 eV on Ni) the crystal is a metal. Here it's relaxed and cut without the U, which our slabs keep only for closed shells, or for magnets with a clear gap. The slab's d or f electrons may still have settled in other orbitals than the crystal's, which isn't checked directly."]}, "run_times": {"this_property": ["The learned potential PET-OMat, first guess at the structure, which DFT may not use (14 atoms): 15 s on 4 vCPUs (Intel Xeon).", "The learned potential PET-OMat, screening and relaxations of candidate slabs, 3 runs (at most 96 atoms): from 1.7 min (1 face) to 8.1 min (7 faces) on 16 vCPUs (AMD EPYC), summing to 15 min.", "r²SCAN relaxation in a fixed cell, 4 runs (spin-polarised, cell with vacuum): from 3.1 min (56 atoms, 36 k-points, 6 steps) to 26 min (84 atoms, 24 k-points, 11 steps) on 16 vCPUs, summing to 55 min.", "r²SCAN single point, 7 runs (spin-polarised): from 79 s (28 atoms, 784 k-points) to 21 min (84 atoms, 54 k-points, cell with vacuum) on 16 vCPUs, summing to 47 min.", "Together these used 31 vCPU-hours.", "These runs were for 4 cuts of its faces together."]}}